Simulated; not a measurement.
{"formula": "TiOBr", "space_group": "Pmmn", "property": "one free layer's structure and bands, and the energy to peel it off the crystal", "method": {"name": "r²SCAN+U+rVV10 (U = 1.4 eV on Ti), with HSE06 for the gap that is marked so", "program": "dft", "known_error": "Layers with moments or a Hubbard U are all but untested against measurement, and in our tests of r²SCAN+rVV10 on others its exfoliation energies lay within the wide scatter of measurements for three crystals and 35% under the one measurement for a fourth, the gaps of 11 monolayers were on average a fifth narrower than tunnelling spectra give on a substrate (which itself narrows them), and the ionisation energies of three dichalcogenides were within 0.15 eV of the usual values on a substrate, so that with the narrow gaps their affinities came out 0.4 to 0.6 eV too large, while wide-gap BN's ionisation energy was 1.5 eV too small. Those tests were all without HSE06."}, "notes": ["The gap is called direct or indirect in the zone of the layer's magnetic cell.", "X lies along the layer's a, and Y along its b.", "Here k is in the reciprocal vectors of the layer's cell.", "The layer's gap and levels depend on the Hubbard U, and on the program: in our tests on three such layers, two programs' gaps differed by 0.03 to 0.5 eV.", "The layer's values leave out spin–orbit coupling.", "The free layer keeps the order of spins that it has within the crystal, and no other was tried.", "The shortest contact between the crystal's layers is Br–Br.", "The layer was relaxed with about 14 Å of vacuum between its images, keeping its symmetry, and wasn't tested for distortions or unstable vibrations. Its cell is converged to about 0.3% by its stress, with any steps made between relaxations in fixed cells.", "The space group and the ground state are the bulk crystal's, as are the sizes of the errors in the later notes, though their warnings about the method hold for the layer too.", "The remaining notes are on the crystal's structure and ground state.", "r²SCAN+U+rVV10 can choose the wrong magnetic order, or give one to a crystal that really has none.", "A U can give moments to a compound with one d electron that really has none, as it does the metal SrVO₃, and VO₂, whose ions really pair."], "caution": "Some of these results are doubtful; see the notes after them.", "values": {"exfoliation_energy_meV_per_Å2": 15.0, "exfoliation_energy_meV_per_atom": 33, "layer_band_gap_eV": 1.34, "layer_gap_is_direct": null, "layer_least_direct_gap_eV": 1.44, "layer_least_direct_gap_at": "Y", "layer_band_gap_hse06_eV": 2.24, "layer_ionisation_energy_eV": 5.94, "layer_electron_affinity_eV": 4.6, "layer_magnetic_order": "antiferromagnetic", "layer_thickness_between_outermost_nuclei_Å": 5.61, "layer_strain_when_freed_percent": 0.0, "layer_spacing_in_the_crystal_Å": 8.51, "shortest_contact_between_layers_Å": 3.88}, "structure": {"free_layer": {"layer_group_in_its_standard_setting": "pmmn", "cell": {"a": 3.777, "b": 7.044, "gamma": 90.0}, "columns": ["element", "x", "y", "height_Å", "moment_within_its_sphere_μB"], "atoms": [["Ti", 0.25, 0.375, -0.942, -0.68], ["Ti", 0.25, 0.875, -0.942, 0.68], ["Ti", 0.75, 0.1251, 0.942, 0.68], ["Ti", 0.75, 0.6251, 0.942, -0.68], ["O", 0.75, 0.3752, -0.42, 0.03], ["O", 0.75, 0.8752, -0.42, -0.03], ["O", 0.25, 0.125, 0.42, -0.03], ["O", 0.25, 0.625, 0.42, 0.03], ["Br", 0.25, 0.1251, -2.804, 0.0], ["Br", 0.25, 0.6251, -2.804, 0.0], ["Br", 0.75, 0.375, 2.804, 0.0], ["Br", 0.75, 0.875, 2.804, 0.0]], "relaxed_in": "r²SCAN+U+rVV10 (U = 1.4 eV on Ti)"}, "bulk_crystal": {"origin_choice": 2, "cell": {"a": 3.522, "b": 3.777, "c": 8.505}, "sites": [["Ti", "2a", 0.25, 0.25, 0.1106], ["O", "2b", 0.25, 0.75, 0.0495], ["Br", "2b", 0.25, 0.75, 0.6706]], "relaxed_in": "r²SCAN+U+rVV10 (U = 1.4 eV on Ti)", "starting_structure": "a measured one from the Crystallography Open Database"}}, "ground_state": {"method": "r²SCAN+U+rVV10", "program": "dft", "energy_above_hull_meV_per_atom": 0, "magnetic_order": "antiferromagnetic"}, "notes_on_the_results": {"notes": ["The layer's gap comes out indirect, with its valence top at a point near k = (0.17, 0.5) and its conduction bottom at Γ, but by under 0.1 eV, too little for the method to settle.", "In HSE06, by the DFT code, at the same positions and without spin–orbit coupling, the layer's gap is 2.24 eV. The crystal's gap in HSE06 is 2.20 eV.", "The cell given is the layer's magnetic one, with 2 times the area of its chemical cell.", "Its electrons with a Hubbard U keep the orbitals that they fill in the crystal."]}, "run_times": {"this_property": ["r²SCAN+U+rVV10 single point, 3 runs (12 atoms, 96 k-points, spin-polarised): 10 s each on 16 vCPUs (AMD EPYC), summing to 30 s.", "r²SCAN+U+rVV10 single point, 2 runs (12 atoms, 24 k-points, spin-polarised, cell with vacuum): 31 to 33 s each on 4 vCPUs (AMD EPYC).", "r²SCAN+U+rVV10 relaxation in a fixed cell, 3 runs (12 atoms, 24 k-points, spin-polarised, cell with vacuum): from 16 s (3 steps) to 23 s (4 steps) on 16 vCPUs (AMD EPYC), summing to 58 s.", "r²SCAN+U+rVV10 single point with band energies, 3 runs (12 atoms, 24 k-points, spin-polarised, cell with vacuum): from 13 s (bands at 10 k-points) to 30 s (bands at 54 k-points) on 16 vCPUs (AMD EPYC), summing to 71 s.", "HSE06 single point with band energies, 2 runs (12 atoms, spin-polarised): 31 s (36 k-points, bands at 3 k-points) and 47 s (18 k-points, bands at 4 k-points, cell with vacuum) on 16 vCPUs (AMD EPYC).", "Together these used 67 vCPU-minutes."]}}